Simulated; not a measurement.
{"formula": "Tb7MnBr12", "space_group": "R-3", "property": "a calculation that gave no result", "of": {"calculation": "small strains"}, "method": {"name": "small strains, for the crystal as relaxed in r²SCAN+rVV10", "program": "Our DFT code for the ground state"}, "notes": ["The remaining notes are on the crystal's structure and ground state.", "Tb is calculated as trivalent, with its 4f electrons held in the core, so their moment and levels are left out. Its PAW file is pslibrary's, regenerated with an added f projector that was set by agreement with VASP.", "Without a U, the gap in r²SCAN+rVV10 of a compound with moments on an open d shell can be several times too narrow.", "r²SCAN+rVV10 can choose the wrong magnetic order, or give one to a crystal that really has none."], "structure": {"cell": {"a": 14.52, "c": 10.101}, "sites": [["Tb", "3a", 0, 0, 0], ["Tb", "18f", 0.0453, 0.1675, 0.3518], ["Mn", "3b", 0, 0, 0.5], ["Br", "18f", 0.0174, 0.5872, 0.1605], ["Br", "18f", 0.0493, 0.179, 0.8427]], "relaxed_in": "r²SCAN+rVV10", "starting_structure": "a calculated one from the Materials Project"}, "ground_state": {"method": "r²SCAN+rVV10", "program": "our DFT code", "energy_above_hull_meV_per_atom": 23, "magnetic_order_without_4f_moments": "antiferromagnetic"}, "notes_on_the_results": {"notes": ["A strained cell's electrons did not reach self-consistency."]}, "run_times": {"this_calculation": ["Our DFT code, r²SCAN+rVV10 relaxation in a fixed cell for the elastic constants, with its SCF unconverged, 4 runs (40 atoms, 5×5×5 k-mesh, spin-polarised): from 83 min to 2.6 h (2 steps) on 16 vCPUs (AMD EPYC), summing to 8.0 h."]}}